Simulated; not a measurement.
{"formula": "BiTeI", "space_group": "P3m1", "property": "the electronic and static permittivities, Born charges and optical vibrations at Γ", "method": {"name": "the dielectric response, starting from the crystal as relaxed in RPBE", "program": "our DFT code", "run_in": "RPBE", "as_run": ["Our DFT code calculated the response to a field and the vibrations at Γ by perturbation theory in RPBE, for the relaxed crystal. The k-mesh may be coarse for the vibrations. It wasn't refined further, since a small error in their forces would change the static permittivity by under 4%."], "by_quantity": ["birefringence: RPBE, of the electrons alone, at long wavelengths; in size", "refractive index: RPBE, of the electrons alone, at long wavelengths"], "in_general": "Perturbation theory gives the electronic permittivity and, except in most magnets, the Born charges. Where it can't take the ground state's functional, another stands in. Harmonic vibrations give the ions' part. Against measurements, r²SCAN's electronic permittivity was typically 5% off (HSE06's 2%), at worst 31% high or 66% low, and the top frequency 3%. Across 120 crystals, r²SCAN's static permittivity was typically 4% off below 20, and 21% above. Our DFT code gives the electrons' response and force constants. A repeat uses VASP. Our own scripts take slopes where runs give only forces or Berry phases, impose symmetry and sum rules, find the modes, and apply Gonze and Lee's formulas.", "caveats": ["It is sometimes given in P3, a subgroup of this structure's P3m1."]}, "notes": ["Our DFT code calculated the response to a field and the vibrations at Γ by perturbation theory in RPBE, for the relaxed crystal. The k-mesh may be coarse for the vibrations. It wasn't refined further, since a small error in their forces would change the static permittivity by under 4%."], "caution": "Some of these results are doubtful; see the notes after them.", "values": {"electronic_permittivity": 7.17, "static_permittivity": 20.4, "refractive_index": 2.678, "birefringence": 1.303, "lowest_optical_vibration_at_Γ_in_cm⁻¹": 53, "highest_vibration_at_Γ_without_the_longitudinal_shift_in_cm⁻¹": 141, "highest_vibration_at_Γ_with_the_longitudinal_shift_in_cm⁻¹": 142}, "structure": {"cell": {"a": 4.495, "c": 9.005}, "sites": [["Bi", "1a", 0, 0, 0], ["Te", "1b", "1/3", "2/3", 0.1879], ["I", "1c", "2/3", "1/3", 0.7685]], "relaxed_in": "RPBE", "starting_structure": "a calculated one from the Materials Project"}, "notes_on_the_results": {"notes": ["Electronic permittivity ε∞, with the ions held: 9.25 in the plane of a and b and 3.02 along c, with a mean of 7.17. Well below the gap and above the vibrations, the mean gives a refractive index of 2.678, and the birefringence is 1.303, with the lower index for a field along c.", "Born charges in e, as means over directions: Bi +3.82 (principal values +0.77, +5.34 and +5.34), Te −1.86 (principal values −2.71, −2.71 and −0.16), I −1.96 (principal values −2.63, −2.63 and −0.61). For a shift and a field along c they are +0.77, −0.16 and −0.61.", "Static permittivity, with the ions free and the cell held: 29.0 in the plane of a and b and 3.17 along c, with a mean of 20.4. Of the 13.2 that the ions add to the mean, 11.2 comes from the vibration at 53 cm⁻¹ (kinetic energy 66% I and 34% Bi) and 2.04 from that at 99 cm⁻¹ (72% Te and 21% Bi). The polar vibrations' mean frequency, weighted by what each adds and taken over inverse squares, is 56 cm⁻¹.", "Optical vibrations at Γ, without the longitudinal shift, in cm⁻¹: 53* (×2), 94*, 99* (×2), 141*. Those marked * are infrared-active. The lowest one's kinetic energy is 66% I and 34% Bi, and the highest one's 49% Bi and 47% Te. With the field that a long polar wave brings, the highest frequency in any direction is 142 cm⁻¹."], "on_the_method": {"caveats": ["Its layers, chains or molecules are all but unbound in this functional, so its volume probably depends on where the relaxation stopped."]}}, "run_times": {"this_calculation": ["Our DFT code, RPBE DFPT Γ-point phonons, permittivity and Born charges with their ground state (3 atoms, 108 k-points, 864-point k-mesh for the field's response in a reduced basis): 3.5 min on 4 vCPUs (Intel Xeon)."]}}